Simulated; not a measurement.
{"material": "amorphous Sb₂₆Ge₁₂S₄₉Se₁₃", "nominal_atomic_percent": {"Ge": 12.0, "S": 49.0, "Sb": 26.0, "Se": 13.0}, "how_its_cells_were_made": "A learned potential (a NEP) cooled 6 melts of about 100 atoms (starting temperature 1200 K) at 0.7 K/ps, under 0.3 GPa, and another, PET-MAD, annealed them. VASP, in r²SCAN+rVV10 without spin, then relaxed each glass's atoms and volume at 0 K. The melts were cooled under a load, which was chosen to bring six trial glasses near their measured densities. So fast a quench leaves more disorder than a real glass has, and the composition may really crystallise or unmix.", "cell": "Number 3 of 6. One cell's values scatter about the glass's.", "atoms_in_the_cell": {"Ge": 12, "S": 49, "Sb": 26, "Se": 13}, "structure": {"method": "A learned potential's quench, last relaxed in r²SCAN+rVV10 by our DFT code.", "cubic_cell_side_angstrom": 14.105, "positions_angstrom": {"Ge": [[6.01, 7.97, 7.76], [11.59, 8.27, 8.01], [10.11, 1.69, 10.0], [2.91, 11.57, 3.51], [1.45, 7.87, 3.1], [2.52, 7.01, 11.56], [10.32, 11.1, 13.82], [5.41, 12.54, 11.14], [1.87, 4.79, 5.02], [2.7, 2.4, 7.97], [8.81, 7.68, 5.92], [5.33, 1.37, 5.8]], "S": [[4.46, 11.05, 12.49], [13.05, 13.2, 10.49], [6.02, 4.88, 13.56], [4.65, 7.59, 11.21], [5.26, 0.94, 3.6], [13.08, 5.74, 12.6], [11.48, 2.95, 11.14], [12.94, 9.86, 8.81], [3.21, 0.93, 6.39], [7.89, 10.52, 3.4], [12.73, 7.42, 6.31], [11.52, 5.99, 1.7], [9.74, 12.78, 5.65], [1.23, 6.38, 1.49], [4.54, 11.79, 5.02], [13.88, 0.84, 1.75], [9.36, 5.73, 6.85], [12.11, 3.94, 7.37], [11.89, 12.58, 14.07], [1.36, 13.08, 12.95], [9.73, 7.6, 3.91], [3.84, 13.02, 9.64], [0.4, 2.27, 12.57], [2.47, 4.94, 12.3], [1.95, 11.1, 7.67], [1.94, 8.74, 12.83], [9.85, 13.4, 2.29], [10.77, 9.42, 1.16], [7.32, 11.89, 10.27], [14.1, 3.95, 4.16], [3.1, 2.31, 0.93], [3.15, 13.03, 1.83], [12.95, 12.79, 6.89], [5.26, 10.04, 8.14], [8.48, 4.63, 2.25], [7.49, 7.42, 9.32], [7.34, 1.23, 0.88], [13.54, 8.82, 3.04], [8.17, 11.7, 13.94], [10.27, 10.09, 11.8], [2.06, 7.02, 5.08], [10.68, 2.64, 0.33], [10.87, 0.67, 8.22], [5.23, 6.4, 2.53], [3.65, 3.87, 4.17], [6.29, 3.33, 6.2], [6.64, 7.89, 5.63], [4.52, 6.31, 7.9], [1.11, 7.09, 9.81]], "Sb": [[14.08, 11.39, 11.87], [0.72, 2.95, 0.81], [10.26, 9.99, 3.54], [11.46, 12.3, 8.83], [2.64, 10.32, 10.9], [7.78, 10.12, 12.05], [13.2, 7.62, 0.86], [0.7, 12.71, 1.19], [5.94, 4.19, 1.83], [13.18, 7.79, 11.16], [7.7, 1.79, 12.65], [9.26, 2.02, 2.21], [2.87, 1.57, 3.32], [8.34, 2.05, 6.9], [11.44, 5.44, 5.53], [11.81, 0.97, 12.85], [9.53, 5.7, 0.24], [11.59, 13.42, 4.16], [5.73, 5.75, 9.97], [5.62, 7.22, 0.25], [14.06, 10.66, 6.32], [7.99, 12.9, 3.94], [0.36, 4.3, 11.12], [3.62, 9.91, 6.33], [13.47, 2.41, 6.06], [3.0, 0.92, 10.91]], "Se": [[9.49, 0.01, 11.7], [8.11, 7.93, 0.49], [11.37, 1.86, 4.57], [0.88, 12.34, 4.36], [1.02, 1.27, 9.15], [3.11, 9.45, 2.41], [11.33, 6.67, 9.72], [4.46, 2.62, 9.51], [8.14, 2.83, 9.39], [1.64, 4.44, 7.37], [6.79, 14.02, 6.95], [9.65, 9.45, 7.27], [5.51, 0.33, 12.61]]}}, "density": {"method": "The volume that VASP's r²SCAN+rVV10 gave after the learned potential's quench.", "known_error": "It was about 4% under the measured density in 32 chalcogenide glasses and films.", "g_per_cm3": 3.93}, "thermal_conductivity": {"method": "Calculated by the harmonic theory of Allen and Feldman, in r²SCAN+rVV10 without spin, by our plane-wave PAW DFT code. That relaxed the cell's atoms again at its volume, to 0.003 eV/Å, and found its force constants by perturbation theory, at 300 eV and Γ. They were interpolated to 4×4×4 wavevectors, with the long-ranged forces of the Born charges. A mode's diffusivity sums its couplings to the others by the heat flux, and we gave that sum's delta function a Gaussian's standard deviation of 0.5 meV, which is four spacings of the lower half of the modes. The modes have Bose–Einstein statistics, and the structure is frozen at every temperature. Anharmonicity, the long free paths of sound waves, any electrons' heat and a film's interfaces are left out.", "known_error": "It usually reads low, and it failed its check on changes. For about 35 chalcogenide glasses and films at room temperature, it gave a median of about 0.75 of the measured value, and 0.6 to 1.15 for eight in ten. Most bulk selenides read about 0.7, as did Ge₂Sb₂Te₅, the best-measured film, while one laboratory's films and two Te-rich glasses mostly read high. It followed the changes among bulk Ge–Ga–Se glasses, but among like tellurides it did worse than assuming none. Other temperatures are unchecked, and many such glasses soften or crystallise below 600 K.", "at_300_k_w_per_m_k": 0.173, "along_x_y_and_z_at_300_k_w_per_m_k": [0.183, 0.172, 0.164], "by_temperature_w_per_m_k": {"100 K": 0.144, "150 K": 0.159, "200 K": 0.166, "250 K": 0.171, "300 K": 0.173, "400 K": 0.176, "500 K": 0.177, "600 K": 0.178}}, "dielectric_response": {"method": "Perturbation theory in r²SCAN+rVV10 by our DFT code, on one shifted k-point, with the ions' part from the harmonic modes at Γ. One soft mode can dominate that part in a cell.", "known_error": "These weren't checked against measurements, and defect levels in a quenched cell's gap can inflate them. In 99 chalcogenide cells the electronic constant was a median 6% above that of a method in VASP, and the static one 9%.", "electronic_dielectric_constant": 7.01, "static_dielectric_constant": 15.1, "mean_born_charges_e": {"Ge": 2.76, "S": -1.84, "Sb": 2.99, "Se": -1.58}}, "run_times": ["r²SCAN+rVV10 relaxation, perturbation theory with a field and Allen–Feldman sums in our DFT code (100 atoms): 690 s on 16 vCPUs (AMD EPYC)."]}